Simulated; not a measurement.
{"formula": "ScCuGe", "space_group": "P-62m", "property": "optical response and colour of a metal", "method": {"name": "r²SCAN", "program": "dft", "known_error": "In our tests on 21 metals, its reflectance near 633 nm missed the measured one by 4 percentage points in the median, but by 19 to 28 in copper, TiN and AuAl₂, and in an earlier test by 38 in VN."}, "notes": ["The spectrum is that of independent particles, without local fields or spin–orbit coupling. The free electrons' damping isn't calculated, but taken as 0.1 eV. The transitions between bands are smeared by 0.1 eV, and their lifetimes, which would smooth peaks and dips, are left out.", "A reflectance is a flat surface's at normal incidence, and the colour is that of its mirror reflection in daylight. They and ε are means over polarisations. The film is free-standing and has that mean ε, and the sunlight is AM1.5G. The sphere is far smaller than the wavelength, and a value for a range is a mean over photon energy.", "r²SCAN puts the filled d bands of Cu too high, so any transitions from them begin too low, in a true metal by some tenths of an eV.", "The lowest plasmon is taken as the first energy at which ε₁ rises through zero with an ε₂ under 2, or under 5 if that zero is sharp. The strongest peak of energy loss can lie far higher. Over 8 eV ε₁ often grazes zero, so the plasmon can be many eV wide, and another zero could have counted. Its energy hasn't been tested against measurement."], "values": {"unscreened_plasma_energy_of_free_electrons_eV": 1.83, "least_unscreened_plasma_energy_over_polarisations_eV": 1.46, "polarisation_of_plasmon_and_onset": "along c", "lowest_plasmon_eV": 16.03, "interband_onset_eV": null, "reflectance_percent": {"450 nm": 46, "550 nm": 48, "633 nm": 49, "650 nm": 49}, "permittivity_at_633_nm": {"ε1": 7.5, "ε2": 20}, "interband_ε2": {"0.5 eV": 19, "0.75 eV": 23, "1 eV": 26, "1.25 eV": 27, "1.5 eV": 23, "2 eV": 19, "3 eV": 17, "5 eV": 11}, "colour_CIELAB": {"L*": 75, "a*": 0, "b*": 2, "C*": 2}, "sunlight_absorbed_by_an_opaque_piece_percent": 50, "daylight_through_a_10_nm_film_percent": 24, "width_of_hyperbolic_range_eV": 0.0, "absorption_of_a_small_sphere_in_water_um2_per_um3": {"400 to 700 nm": 12, "700 to 1350 nm": 4.3}, "mean_interband_ε2_from_800_to_2500_nm": 24}, "structure": {"cell": {"a": 6.498, "c": 3.962}, "sites": [["Sc", "3f", 0.4279, 0, 0], ["Cu", "3g", 0.7573, 0, 0.5], ["Ge", "1a", 0, 0, 0], ["Ge", "2d", "1/3", "2/3", 0.5]], "relaxed_in": "r²SCAN", "starting_structure": "a calculated one from the Materials Project"}, "ground_state": {"method": "r²SCAN", "program": "dft", "energy_above_hull_meV_per_atom": 0, "magnetic_order": "none"}, "notes_on_the_results": {"notes": ["The free electrons' plasma energy is 1.83 eV (1.5 across c and 2.4 along c). The plasmon is given for light polarised along c, where the crystal conducts best. That polarisation's ε₁ first rises through zero at 0.50 eV, but with an ε₂ of 26 that is too damped to count as a plasmon. The lowest zero that is sharp, or has little loss, is the plasmon at 16.03 eV.", "Up to 8 eV, the mean ε₂ of the transitions between bands has a local peak of 28 at 1.2 eV. For light polarised along c, the ε₂ of the transitions between bands is already over 1 at 0.3 eV, the lowest energy that is looked at, so no onset is given. A clear window, in which it stays under 1 just above the plasmon, is looked for only where the plasmon lies under 5 eV.", "The absorption of a small sphere of it in water has no strong, clear peak between 0.5 and 5 eV, but rises to 48 μm² per μm³ by 5 eV. The sphere's plasmon needs ε₁ near −3.5 and a small ε₂.", "From 3.05 eV to 3.44 eV, ε₁ is negative for one polarisation and positive for another, and that is the widest of several such stretches. But to count as hyperbolic it has to be larger in size than ε₂ in both, and no such range is 0.05 eV wide. Within that stretch it comes nearest at 3.20 eV, where ε is −1.5 + 15i across c and 4.4 + 13i along c."]}, "run_times": {"this_property": ["r²SCAN single point with independent-particle optics (9 atoms, 539 k-points, 59 empty bands): 16 min on 4 vCPUs (AMD EPYC)."]}}